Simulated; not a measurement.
{"formula": "C10H18Cl4N4O2W", "space_group": "C2/c", "property": "relaxed structure and formation energy", "method": {"name": "r²SCAN+rVV10", "program": "dft", "known_error": "On molecular and organic crystals with hydrogen in our tests, none with a Hubbard U, it put 14 formation energies 0.1 eV per atom below their measured enthalpies, and made volumes 5% too small, on average. Its competing phases and elements may have used any of our builds. Put on one zero, their energies agreed within 0.13 meV per atom in nine of ten, but about one magnetic run in fifty ended in another state."}, "notes": ["The values with spin–orbit coupling rest on a further run, with no atom moved and the spins started along c. All the others leave it out.", "The hull is built from a list of measured and predicted phases of these elements, in the same method. Most of those were relaxed by a learned potential and then loosely by DFT, which in a few left the potential's cell as it was.", "Without a U, a chloride of W may be bound much too strongly: in our one test, r²SCAN+rVV10 made the formation energy of WCl₅ 25% more negative than its measured enthalpy (NIST-JANAF tables).", "In our tests the cohesive energies of 22 transition metals missed by 0.4 eV per atom on average, and a compound carries its elements' errors in proportion.", "The formation energy leaves out zero-point energy, which matters with so much hydrogen, and in our tests those of compounds rich in N–H bonds lay 0.06 to 0.19 eV per atom below their measured enthalpies.", "The cohesive energy is relative to free atoms, and not to free molecules.", "An organic compound can lie far above the hull and still keep, since its bonds change only over high barriers.", "The groups are judged by their atoms' distances, and leave out bonds to metals.", "A label such as N1 counts that element's sites, in the structure's order.", "Our list of phases has no other structure of this formula, so none was compared.", "Its gap is called direct or indirect in the zone of the magnetic cell, which is twice as large as the crystal's primitive cell and folds its bands.", "Without a U, the gap in r²SCAN+rVV10 of a compound with moments on an open d shell can be several times too narrow.", "The magnetic orders were compared without spin–orbit coupling, which is strong on W, and can change which is lowest.", "r²SCAN+rVV10 can choose the wrong magnetic order, or give one to a crystal that really has none."], "values": {"formation_energy_eV_per_atom": -0.309, "energy_above_hull_meV_per_atom": 307, "cohesive_energy_eV_per_atom": 4.35, "band_gap_eV": 0.62, "gap_is_direct": true, "least_direct_gap_eV": 0.62, "density_g_per_cm3": 2.12, "volume_Å3_per_atom": 11.08, "magnetic_order": "antiferromagnetic", "kind_of_order_is_decided_in_this_method": true, "net_moment_μB_per_formula_unit": 0.0, "formation_energy_with_spin_orbit_eV_per_atom": -0.308, "band_gap_with_spin_orbit_eV": 0.61, "covalent_groups_of_non_metals_per_formula_unit": {"C3H4N2": 2, "C4H10O2": 1}, "dimensions_of_bonding": 0, "is_polar": false, "nearest_neighbours_Å": {"N–H": 1.03, "H–C": 1.08, "N–C": 1.34, "C–O": 1.42, "N–W": 2.14, "W–Cl": 2.35}, "neighbours": {"N1": "1 H at 1.03 Å, 1 C at 1.34 Å and 1 N at 1.35 Å (C–N–N 111°)", "N2": "1 C at 1.35 Å, 1 N at 1.35 Å (C–N–N 106°) and 1 W at 2.14 Å", "H1, H2, H3, H4, H6, H7, H8 and H9": "1 C at 1.08 to 1.10 Å", "H5": "1 N at 1.03 Å, facing 1 O at 1.71 Å (N–H···O 154°)", "W": "2 N at 2.14 Å (180° apart) and 4 Cl (2 at 2.35 and 2 at 2.36 Å) [WN₂Cl₄ octahedron]", "C1": "2 H at 1.09 and 1.10 Å (108° apart), 1 O at 1.43 Å and 1 C at 1.51 Å (O–C–C 112°)", "C2 and C4": "1 H at 1.08 Å, 1 N at 1.34 to 1.35 Å and 1 C at 1.38 to 1.39 Å (N–C–C 108 to 110°)", "C3": "1 H at 1.08 Å and 2 C at 1.38 and 1.39 Å (C–C–C 105°)", "C5": "3 H at 1.09 Å and 1 O at 1.42 Å", "O": "2 C at 1.42 and 1.43 Å (114° apart)", "Cl1 and Cl2": "1 W at 2.35 to 2.36 Å"}, "lowest_mixture_of_other_formulas": [{"formula": "NH4Cl", "space_group": "P-43m", "share_of_atoms": 0.615, "formation_energy_eV_per_atom": -0.706, "structure_is_from": "the Materials Project"}, {"formula": "C", "share_of_atoms": 0.237}, {"formula": "W18O49", "space_group": "P2/m", "share_of_atoms": 0.07, "formation_energy_eV_per_atom": -2.319, "structure_is_from": "the Materials Project"}, {"formula": "CH4", "space_group": "I-43m", "share_of_atoms": 0.064, "formation_energy_eV_per_atom": -0.258, "structure_is_from": "the Materials Project"}, {"formula": "WC", "space_group": "P-6m2", "share_of_atoms": 0.014, "formation_energy_eV_per_atom": -0.207, "structure_is_from": "the Materials Project"}], "energy_above_that_mixture_meV_per_atom": 307}, "structure": {"cell": {"a": 13.873, "b": 8.251, "c": 15.434, "beta": 101.96}, "sites": [["N", "8f", 0.1125, 0.0973, 0.1117], ["N", "8f", 0.1617, 0.0708, 0.0463], ["H", "8f", 0.0051, 0.4593, 0.3503], ["H", "8f", 0.0158, 0.032, 0.6747], ["H", "8f", 0.0446, 0.2719, 0.559], ["H", "8f", 0.0791, 0.424, 0.7271], ["H", "8f", 0.1166, 0.2053, 0.146], ["H", "8f", 0.154, 0.3616, 0.366], ["H", "8f", 0.1713, 0.1309, 0.4659], ["H", "8f", 0.2276, 0.4389, 0.2936], ["H", "8f", 0.2193, 0.2257, 0.309], ["W", "4c", 0.25, 0.25, 0], ["C", "8f", 0.0351, 0.4645, 0.2184], ["C", "8f", 0.0606, 0.0334, 0.6255], ["C", "8f", 0.0763, 0.1525, 0.5668], ["C", "8f", 0.14, 0.0821, 0.5186], ["C", "8f", 0.179, 0.3398, 0.3043], ["O", "8f", 0.0981, 0.3261, 0.2312], ["Cl", "8f", 0.1327, 0.4484, 0.0145], ["Cl", "8f", 0.169, 0.1983, 0.8528]], "relaxed_in": "r²SCAN+rVV10", "before_relaxation": {"source": "a measured one from the Crystallography Open Database", "space_group": "C2/c", "cell": {"a": 13.966, "b": 8.264, "c": 15.881, "beta": 101.18}, "sites": [["N", "8f", 0.1134, 0.0993, 0.1117], ["N", "8f", 0.1618, 0.0736, 0.047], ["H", "8f", 0.0006, 0.4714, 0.3399], ["H", "8f", 0.0234, 0.0409, 0.6677], ["H", "8f", 0.0523, 0.2556, 0.5646], ["H", "8f", 0.0773, 0.4361, 0.731], ["H", "8f", 0.1149, 0.1903, 0.1407], ["H", "8f", 0.1445, 0.3271, 0.3552], ["H", "8f", 0.1651, 0.1333, 0.4772], ["H", "8f", 0.211, 0.429, 0.3028], ["H", "8f", 0.2147, 0.2355, 0.3022], ["W", "4c", 0.25, 0.25, 0], ["C", "8f", 0.0358, 0.466, 0.22], ["C", "8f", 0.0632, 0.0313, 0.6257], ["C", "8f", 0.0785, 0.1492, 0.5696], ["C", "8f", 0.1407, 0.0799, 0.5217], ["C", "8f", 0.1725, 0.3299, 0.3032], ["O", "8f", 0.0963, 0.3273, 0.2298], ["Cl", "8f", 0.1316, 0.4468, 0.0093], ["Cl", "8f", 0.1733, 0.1894, 0.8582]]}}, "measured": ["Measured at 200 K: a = 13.966 Å, b = 8.264 Å, c = 15.881 Å and β = 101.18° (Zeitschrift für Kristallographie - New Crystal Structures 220, 281, 2005; COD 8101776). The relaxed volume is 3.9% smaller. In the measured cell, the relaxed fractional coordinates put every atom but H within 0.13 Å of its measured place, and every H within 0.35 Å. A measured place of H is often rough, above all where it was found with X-rays, which hardly see H and put it too near the atom that it is bonded to."], "notes_on_the_results": {"notes": ["DFT reaches this structure both by itself and after a learned potential has taken the relaxation's first steps. No distortion of lower symmetry was looked for, except any that an order of spins or orbitals brings, so the crystal may be unstable against one.", "The strongest bonds, judged by their lengths, form separate WC₆N₄H₈Cl₄ and C₄H₁₀O₂ groups, and the shortest contact between those is H–O at 1.71 Å. Between atoms other than H it is N–O at 2.68 Å.", "The formation energy is relative to N₂ molecules, H₂ molecules, bcc W, graphite, O₂ molecules and Cl₂ molecules."]}, "run_times": {"relaxation_and_ground_state": ["The learned potential PET-MAD, first guess at the structure, which DFT may not use (78 atoms): 28 s on 4 vCPUs (AMD EPYC).", "r²SCAN+rVV10 single point, 13 runs: from 18 s (78 atoms, 18 k-points, spin-polarised, light settings) to 2.0 min (78 atoms, 64 k-points, spin-polarised) on 16 vCPUs (Intel Xeon), summing to 9.5 min.", "r²SCAN+rVV10 relaxation, 5 runs (spin-polarised): from 52 s (78 atoms, 50 k-points, 2 steps) to 2.2 min (156 atoms, 24 k-points, 3 steps) on 16 vCPUs (Intel Xeon), summing to 9.0 min.", "r²SCAN+rVV10 single point with band energies, 4 runs (156 atoms, spin-polarised): from 62 s (12 k-points, bands at 13 k-points) to 4.6 min (24 k-points, bands at 63 k-points) on 16 vCPUs, summing to 11 min.", "r²SCAN+rVV10+SOC single point with band energies (156 atoms, 12 k-points, bands at 13 k-points): 3.7 min on 16 vCPUs (Intel Xeon).", "Together these used 8.8 vCPU-hours."]}}